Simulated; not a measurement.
{"step": "SiH2Cl2* → SiHCl2* + H*", "covered_by": "CO*, 9 in the cell, or 7.8 a nm²", "face": "NiSi₂(111)", "about": "Part of a network of reactions for the thermal atomic layer deposition of NiSi2 on itself. The slab was cut from the crystal at rev-vdW-DF2's lattice (a = 5.437 Å), and is 10.9 Å thick, with its lowest 50% of atoms held and Si outermost. In rev-vdW-DF2 it had the lowest surface energy of 18 endings of 9 low-index faces that aren't polar, each in its smallest cell, at chemical potentials midway between those of the film's equilibria with its two neighbouring solids. In rev-vdW-DF2's tests of this slab with Cl, CO and an adatom, a finer k-mesh than the energies' moved an energy of adsorption by up to 0.02 eV (2.5%), a wider cell (where the site was the same) by 0.009 eV (1.1%), and more held layers by 0.01 eV (1.2%), where the percentages are of those energies' mean size.", "method": "Plane-wave PAW DFT in our DFT code. rev-vdW-DF2 made the structures and vibrations, from starts that learned potentials proposed, and r²SCAN+rVV10, optB88-vdW and RPBE are single points on those structures. optB88-vdW is close kin to rev-vdW-DF2, so their agreement shows little. RPBE has no dispersion, so it binds large fragments too weakly, to the slab and to each other. A star marks what is adsorbed. Energies are electronic, with no zero-point energy unless they say so. PET-MAD ran with D3 dispersion. The slab is Ni36Si72, with its lowest 54 atoms held, in a cell of 1.15 nm² by 30 Å, with a dipole correction. Its k-mesh is 2×2 shifted for structures and 3×3 shifted for energies, which are extrapolated from a Gaussian smearing of 0.2 eV. Each energy had a search for lower electronic states. rev-vdW-DF2's also tested for a magnet, and the other methods have spin only where it found one. In a bond or a structure the slab's atoms are marked (s) and the layer's (l), and z is from the slab's highest atom under the layer alone. Atoms count as bonded within 1.22 times the sum of their covalent radii plus 0.1 Å, and hollows of different stacking aren't told apart. Wavenumbers are with the slab held still, so by the reduced mass the stretch of a bond to one of its atoms is too low, by up to about half where that atom is much the lighter. The layer is held still too, so the stretch of a heavy atom's bond to one of its light atoms can be several times too low. The layer's copies are spectators, and whatever the equation names is added to them. Every structure has that same count, which stay whole on the slab but are arranged anew, and its energy is taken against the layer alone, as its own search arranged it, which needn't be the lowest way. What is added can squeeze the spectators into the rest of a small cell, which can cost more than on a wide face at this coverage. Only a metal atom that is added, bare or in a complex, may bond to spectators, and not if one of its ligands is their like. Any other bond to one counts as another species, and so as another step. Whether such a layer would form, or last at a process's temperature, isn't tested here. Each reactant and product is at its lowest found, in a cell of its own with the whole layer. But SiH2Cl2* was sought by landing the free molecule, so a lower form may lie behind a barrier. A path may pass through such a form, and the values still count from the given one.", "the_layer_alone_in_rev-vdW-DF2": {"copies_by_their_bonds": {"C to 1 Si": 5, "C to 1 Ni and 1 Si": 4}}, "search": "The learned potential PET-MAD began 18 scans and 40 guesses with the bonds half made, tried tops in 112 further arrangements of the spectators, and refined the lowest.", "known_errors": ["Against 15 barriers of small molecules on Ru, Rh, Ir and NiAl, derived from measurements (three are those of functionals that match molecular beams, one of them RPBE), the mean absolute error was 0.41 eV (46% of the mean size) in rev-vdW-DF2, 0.50 (55%) in r²SCAN+rVV10, 0.35 (39%) in optB88-vdW and 0.16 (18%) in RPBE. On average rev-vdW-DF2 put the 7 from the gas 0.56 eV (77%) too low, the 5 splittings on the surface 0.29 eV (31%) too low and the 3 recombinations 0.28 eV (22%) too high. In rev-vdW-DF2, 29 differences between them of over 0.2 eV (0.87 on average) were 58% off, and 86% had the right sign. So rev-vdW-DF2 missed our pass mark (0.2 eV and 25%, with differences under 50% off and 85% right in sign). RPBE met it. Trends between faces are barely tested. No measured case had a halogen, a precursor or a large ligand, or was on Mo or a silicide.", "That check is of clean faces. Among spectators only two values were checked, water's binding among O on Ru and CO's barrier to burning among O on Rh (with 0.44 of a layer, against the measured 0.5), and the mean absolute error was 0.18 eV (20% of the mean size) in rev-vdW-DF2, 0.33 (37%) in r²SCAN+rVV10, 0.18 (21%) in optB88-vdW and 0.27 (30%) in RPBE. These are too few for a pass.", "A lower arrangement may exist. A fragment that is no step's reactant has seldom had such a start.", "Of 161 random states and tops on covered faces, a search twice as long from another seed found one lower by over 0.1 eV for 29 (18%), by 1.12 eV at most, and only a higher one for 25. It found one for 1 of the 2 that had none.", "In 14 random cases with no spin in the narrower cells, VASP's r²SCAN+rVV10 gave the saddles' heights over their two ends within 0.008 eV of this program's on average (1.0% of their mean size), and 0.04 eV at worst."], "outcome": "Its barrier is unknown, which doesn't show that the step is slow. At the top that was found, a spectator had reacted or been pushed off, or an atom of the slab had left its site. That may mean that the layer leaves it no room or reacts with it, or only that the search failed.", "reaction_energy_eV": {"covered": {"r²SCAN+rVV10": -0.83, "optB88-vdW": -0.61, "RPBE": -0.28, "signs": "agree"}, "clean": {"rev-vdW-DF2": -0.76, "r²SCAN+rVV10": -0.96, "optB88-vdW": -0.75, "RPBE": -0.63}}, "doubts": ["Some of these results are doubtful; see the notes after them."], "notes_on_the_results": {"doubts": ["SiH2Cl2*, with the layer, moves an atom of the slab by about 0.93 Å, so it doesn't simply lie on the face as that was cut.", "In rev-vdW-DF2 2 of 5 starts of SiH2Cl2* didn't stay as they were. The lowest of those bonded to a spectator, or changed or pushed off one, 0.34 eV below the given state, which may be short-lived.", "In rev-vdW-DF2 2 of 3 starts of SiHCl2* didn't stay as they were. The lowest of those bonded to a spectator, or changed or pushed off one, 0.57 eV below the given state, which may be short-lived.", "The layer itself may not last. In rev-vdW-DF2 a structure of it in which two copies came within bonding distance lay 0.56 eV lower, and was set aside."]}, "run_times": ["a search for a fragment's layers with the learned potential PET-MAD (144 atoms): 4,482 s on 16 vCPUs (AMD EPYC).", "anneals by molecular dynamics, and relaxations with a learned potential, and not DFT (126 atoms): 130 s on one shared H100.", "relaxations with a learned potential, and not DFT (126 atoms): 2 s on one shared H100.", "rev-vdW-DF2 relaxation of a slab in our DFT code, 4 runs (126 atoms): 281 to 413 s each on 16 vCPUs (AMD EPYC).", "rev-vdW-DF2 single point on a slab in our DFT code, with a search for lower electronic states, 4 runs (126 to 131 atoms): 54 to 757 s each on 16 vCPUs (AMD EPYC, Intel Xeon).", "a search for a fragment's poses with the learned potential PET-MAD (113 atoms): 754 s on 16 vCPUs (AMD EPYC).", "a search for a step's saddles with the learned potential PET-MAD, 2 runs (113 to 131 atoms): 2,100 to 3,985 s each on 16 vCPUs (AMD EPYC).", "a search for a fragment's poses among spectators with the learned potential PET-MAD (131 atoms): 1,015 s on 16 vCPUs (Intel Xeon).", "rev-vdW-DF2 search for a saddle and its ends in our DFT code, with the learned potential PET-MAD choosing the steps (131 atoms): 4,277 s on 16 vCPUs (Intel Xeon).", "r²SCAN+rVV10 single point on a slab in our DFT code, with a search for lower electronic states, 2 runs (126 to 131 atoms): 183 to 209 s each on 16 vCPUs (AMD EPYC).", "optB88-vdW single point on a slab in our DFT code, with a search for lower electronic states, 2 runs (126 to 131 atoms): 106 to 225 s each on 16 vCPUs (Intel Xeon).", "RPBE single point on a slab in our DFT code, with a search for lower electronic states, 2 runs (126 to 131 atoms): 95 to 152 s each on 16 vCPUs (AMD EPYC, Intel Xeon).", "rev-vdW-DF2 force constants of an adsorbate by finite differences in our DFT code (131 atoms): 866 s on 16 vCPUs (Intel Xeon)."]}